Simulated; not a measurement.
{"formula": "MgSiAsP", "space_group": "Cc", "property": "electronic permittivity and Born charges", "method": {"name": "HSE06 perturbation theory, with the ions held, on the structure from r²SCAN", "program": "dft", "known_error": "In our tests of HSE06 on 19 crystals without moments, the electronic permittivity was typically 2% from the measured one, and at worst 35% too low."}, "notes": ["The indices and the reflectance, at normal incidence, hold well below the gap and above the vibrations, and the polarisability is by Clausius and Mossotti's relation. A single permittivity is a mean over directions, and the single index and the reflectance follow from the mean electronic permittivity. The principal indices are listed lowest first, and the birefringence is their spread.", "Tensors have x along a and y in the plane of a and b, and a Born tensor is that of the atom at its site's listed position, with a row for each direction of the field.", "The structure's stability wasn't tested in HSE06.", "The remaining notes are on the crystal's structure and ground state.", "The gap in r²SCAN is typically 20 to 30% too narrow, by our tests."], "structure": {"cell": {"a": 8.232, "b": 8.231, "c": 6.595, "beta": 127.79}, "sites": [["Mg", "4a", 0, 0.1316, 0], ["Si", "4a", 0.0119, 0.3803, 0.4997], ["As", "4a", 0.152, 0.1431, 0.7497], ["P", "4a", 0.1127, 0.3967, 0.2502]], "relaxed_in": "r²SCAN", "starting_structure": "a calculated one from the Open Quantum Materials Database"}, "values": {"electronic_permittivity": 7.98, "refractive_index": 2.82, "principal_refractive_indices": [2.805, 2.81, 2.858], "birefringence": 0.053, "reflectance_below_the_gap": 0.228, "electronic_polarisability_Å3_per_formula_unit": 14.7, "electronic_permittivity_tensor": [[7.87, 0, 0.04], [0, 7.89, 0], [0.04, 0, 8.17]], "born_charges_e": [{"site": "Mg", "mean": 1.96, "tensor": [[2.11, -0.18, -0.03], [0.18, 2.11, -0.02], [-0.02, -0.03, 1.67]]}, {"site": "Si", "mean": 2.16, "tensor": [[2.1, -0.47, -0.02], [0.47, 2.1, 0.01], [0.05, 0, 2.29]]}, {"site": "As", "mean": -1.89, "tensor": [[-1.94, 0.08, -0.07], [0.1, -1.93, 0.02], [-0.04, -0.07, -1.79]]}, {"site": "P", "mean": -2.24, "tensor": [[-2.27, -0.1, 0.12], [-0.09, -2.27, 0.17], [0.01, 0.12, -2.17]]}]}, "ground_state": {"method": "r²SCAN", "program": "dft", "energy_above_hull_meV_per_atom": 2, "magnetic_order": "none"}, "run_times": {"this_property": ["HSE06 single point (8 atoms, 3×3×3 k-mesh): 16 s on 16 vCPUs (AMD EPYC).", "HSE06 DFPT permittivity and Born charges with their ground state (8 atoms, 3×3×3 k-mesh, 4×4×4 k-mesh for the field's response in a reduced basis, 2×2×2 k-mesh for the exact exchange in that response): 12 min on 32 vCPUs (Intel Xeon).", "Together these used 6.3 vCPU-hours."]}}